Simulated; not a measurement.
{"formula": "FeAsO4", "space_group": "P2_1/c", "property": "refractive index and optical absorption", "method": {"name": "r²SCAN+U by independent particles, moved to HSE06's gap, without excitons, local fields, phonons or spin–orbit coupling", "program": "dft", "known_error": "We have no test on magnets, and in our tests on 54 other crystals with direct gaps over 1.2 eV, it missed the refractive index measured below the gap by 3% on average."}, "notes": ["In a magnet one shift for all transitions is crude, and those within an ion's own shell, which colour many such crystals, are missing.", "The onsets share the error of HSE06's gap. In our tests on 44 magnetic insulators of 3d metals, HSE06 missed the measured gap, mostly an edge of absorption, by 0.7 eV on average, and was usually too wide.", "Coordinates of k are in the reciprocal axes of the conventional cell.", "The remaining notes are on the crystal's structure and ground state.", "In our tests on oxides, the gap in r²SCAN with a U missed measured ones by 0.5 eV on average, and was about as often too wide as too narrow.", "r²SCAN+U can choose the wrong magnetic order, or give one to a crystal that really has none."], "caution": "The crystal's structure or ground state is in some doubt; see the notes after the results.", "values": {"refractive_index_at_long_wavelengths": 1.9, "electronic_permittivity": 3.6, "refractive_index_at_589_nm": 1.95, "refractive_index_at_589_nm_by_polarisation": {"at 17° from a": 1.94, "at 41° from c": 1.95, "along b": 1.97}, "birefringence_at_long_wavelengths": 0.025, "birefringence_at_589_nm": 0.03, "abbe_number": 22, "onset_of_direct_absorption_at_1_per_μm_eV": 4.19, "onset_above_band_gap_eV": 0.08, "onset_of_direct_absorption_at_10_per_μm_eV": 4.4, "direct_absorption_at_589_nm_per_μm": 0, "efficiency_of_an_ideal_solar_cell_0.5_μm_thick_by_direct_absorption_percent": 0.0}, "structure": {"cell": {"a": 5.04, "b": 8.133, "c": 7.991, "beta": 113.24}, "sites": [["Fe", "4e", 0.0895, 0.0398, 0.3252], ["As", "4e", 0.3491, 0.7022, 0.5744], ["O", "4e", 0.1339, 0.6256, 0.0242], ["O", "4e", 0.2353, 0.5781, 0.3923], ["O", "4e", 0.308, 0.2365, 0.3673], ["O", "4e", 0.3268, 0.6038, 0.7524]], "relaxed_in": "r²SCAN+U (U = 2.5 eV on Fe)", "starting_structure": "a measured one from the Crystallography Open Database"}, "ground_state": {"method": "r²SCAN+U", "program": "dft", "energy_above_hull_meV_per_atom": 0, "magnetic_order": "antiferromagnetic"}, "notes_on_the_results": {"notes": ["Every transition is moved up by 1.14 eV, which makes the least direct gap 4.12 eV, as in HSE06. That is also its band gap, to within 0.02 eV.", "The transition across r²SCAN+U's least direct gap, at a point near k = (0.5, 0.25, 0), is weak: its Kane energy 2|p|²/m is 0.03 eV, as a mean over polarisations. That is summed over the 2 transitions within about 0.03 eV of the lowest. No transition at that point up to 3.0 eV higher has a mean Kane energy of 1 eV.", "Some polarisation reaches 1 per μm at 4.14 eV, and at 4.24 eV all of them do, a spread of 0.10 eV. The first polarisation lies along c and the last nearly perpendicular to the bc plane, 84° apart.", "Up to 11 eV, the mean ε₂, smoothed, has peaks of 4.1 at 5.4 eV and 2.1 at 8.2 eV.", "The remaining notes are on the crystal's structure and ground state.", "A non-collinear magnetic order, of which none was calculated, is likely to be lower."]}, "run_times": {"this_property": ["HSE06 single point with band energies (24 atoms, 36 k-points, bands at 5 k-points, spin-polarised): 2.3 min on 16 vCPUs (AMD EPYC).", "r²SCAN+U single point with independent-particle optics, 2 runs (24 atoms, 144 k-points, spin-polarised): 90 s (1 k-point for the optics, 57 empty bands) and 23 min (88 empty bands) on 16 vCPUs (AMD EPYC).", "Together these used 7.2 vCPU-hours."]}}